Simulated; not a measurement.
{"formula": "Fe2NiGaN", "space_group": "P4/mmm", "property": "orbital make-up of the electronic states", "method": {"name": "r²SCAN, with Löwdin's projections of the states", "program": "our DFT code", "known_error": "In our tests on 61 crystals, our DFT code and VASP agreed within 0.05 eV on a centre and 1 point on a share nine times in ten, but another choice of orbitals often changes a share by 10 to 60% of itself, and typically moves a centre by 0.1 eV, or by 0.3 for an early metal's d and 0.7 for a metal's p."}, "notes": ["Our DFT code projects the states on free atoms' orbitals, made orthogonal by Löwdin's method, and our own script averages over energy, so counts and shares are approximate.", "A shell's centre is the mean energy of the middle 80% of its filled states, over all its element's atoms, and its marks are the means around their 10% and 90% points. Its count includes its share of the bonds, so a formally empty shell has one too.", "What a shell has below the lowest energy that is counted, as in the 2s bands of N, O and F, is left out, so its count can be short.", "Energies are from the Fermi level, and states are counted down to −12 eV, or −17 for Ga 4s. A shell may have gaps between its marks, so its centre is a mean and needn't be a level. Weight in a distant band can pull a mark far out, and the centre too.", "Densities of states are of both spins, and are converged to about 5%, except beside narrow peaks and in dips. Those at the Fermi level are averaged over about 0.1 eV, so beside a steep edge they take in its tail.", "The rest of the states lies in shells that aren't named, such as most elements' outer s, or in no orbital, as between the atoms. Most metals' empty p shells aren't projected on, so their neighbours' counts and shares take in part of that weight.", "The remaining notes are on the crystal's structure and ground state.", "r²SCAN can give a metal moments that are too large, or that the real one lacks, and can choose the wrong order."], "values": {"filled_shells": {"Fe 3d": {"electrons_per_atom": 6.7, "centre_eV": -3.02, "lower_mark_eV": -6.0, "upper_mark_eV": -0.9}, "Ni 3d": {"electrons_per_atom": 8.8, "centre_eV": -2.35, "lower_mark_eV": -5.0, "upper_mark_eV": -1.0}, "Ga 4s": {"electrons_per_atom": 1.3, "centre_eV": -7.9, "lower_mark_eV": -9.7, "upper_mark_eV": -3.6}, "Ga 4p": {"electrons_per_atom": 2.5, "centre_eV": -4.06, "lower_mark_eV": -7.4, "upper_mark_eV": -1.5}, "N 2p": {"electrons_per_atom": 4.3, "centre_eV": -7.21, "lower_mark_eV": -9.1, "upper_mark_eV": -3.6}}, "states_at_the_fermi_level_per_eV_per_atom": 0.19, "mean_states_per_eV_per_atom_in_ranges_from_the_fermi_level": {"−1.5 to 0 eV": 0.77, "−0.3 to 0 eV": 0.19, "0 to 0.3 eV": 0.18, "0 to 1.5 eV": 0.75}, "shares_at_the_fermi_level_percent": {"Fe 3d": 64, "Ni 3d": 19, "Ga 4p": 6, "N 2p": 4, "Ga 4s": 1, "the rest": 6}, "states_at_the_fermi_level_per_eV_per_atom_of_its_element": {"Fe 3d": 0.3, "Ni 3d": 0.18, "Ga 4s": 0.006, "Ga 4p": 0.058, "N 2p": 0.04}}, "structure": {"cell": {"a": 3.805, "c": 3.76}, "sites": [["Fe", "2e", 0, 0.5, 0.5], ["Ni", "1a", 0, 0, 0], ["Ga", "1c", 0.5, 0.5, 0], ["N", "1b", 0, 0, 0.5]], "relaxed_in": "r²SCAN", "starting_structure": "a calculated one from the Alexandria database"}, "ground_state": {"method": "r²SCAN", "program": "our DFT code", "energy_above_hull_meV_per_atom": 152, "magnetic_order": "antiferromagnetic"}, "notes_on_the_results": {"notes": ["Within 1.5 eV of the Fermi level the density of states, per eV and atom and averaged over about 0.1 eV, is highest (1.43) at +1.05 eV. It stays above half of that from +0.63 to +1.43 eV. Within 1.5 eV of the Fermi level it is lowest (0.17) at +0.15 eV."]}, "run_times": {"this_property": ["Our DFT code, r²SCAN single point with density of states (5 atoms, 810 k-points, 5,202-point k-mesh for the density of states, spin-polarised): 28 s on 16 vCPUs (Intel Xeon)."]}}